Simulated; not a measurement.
{"material": "Sn(100) on C-ended MoC(0001) (tungsten carbide structure)", "family": "metal films on conducting carbides and nitrides", "design": {"metal": "Sn(100)", "substrate": "MoC(0001):C"}, "interface": "Sn(100) on C-ended MoC(0001) (tungsten carbide structure)", "metal_structure": "β-tin", "model": "A clean film on a clean face, at 0 K. It is strained to a common cell with at least six of its atoms to a layer, and never to a smaller one or a multiple of that, even where the two lattices match, so it usually meets the face at many different sites. The work of adhesion is the work to part them, or twice the metal's surface energy if that is less. The contact angle follows from it by the Young–Dupré equation.", "method": "r²SCAN+rVV10 with PAW at 450 eV, in the DFT code. The learned potential PET-MAD searched for the face's reconstruction and the film's placing, and DFT relaxed the lowest that it found, with the ceramic's lower half held and the film's outer layers rigid. There is no dipole correction. Each material's crystal and surface energy, and an insulator's band edges, were calculated once beforehand, and aren't among this design's timed runs.", "check_against_measurements": {"summary": "The work of adhesion was compared with published wetting, mostly read at second hand (Samsonov 1980, Xiao 1996, Nicholas 1998, Frage 2002, and others). Nearly all is of liquid drops, whose works were divided by 0.78, the median ratio of the liquids' measured tensions to the calculated surface energies. Only six pairs on these crystals were scored, too few for a verdict. Changes between Ag, Cu, Co and Ni on TiN were 0.89 J/m² off, against 1.68 for predicting none. The one change of substrate was 2.7 J/m² off, against a single doubtful angle for Co on ZrN, so the least change is supported only for a change of metal. On TiN and TiC, Ag, Cu, Co and Sn came out 0.5 to 1.2 J/m² too high. Pairs that reacted in the laboratory or were disputed were left out, though some are allowed here, such as Co on TiC. The angle was not scored, and the height is unchecked. Those six are all on the rock salt structure. Two that were found later, Cu on Mo₂C and Ag on Ti₂SnC, were missed by 0.1 and 0.2 J/m². The second was calculated to wet fully, so its value is just twice silver's surface energy. The other structures are unchecked, as are films of Sb, Bi and compounds.", "properties": {"work of adhesion": {"bar": "missed, with an error in a change of 1.30 J/m² where at most 0.45 was allowed, on 4 independent changes where 8 were needed", "least_change_taken_as_resolved": "1.5 J/m²"}}}, "known_limit": "The work to part is the strained film's, while the metal's surface energy is the unstrained one. The contact angle, the cap on the work of adhesion and any interface energy therefore mix the two, and may be biased where the strain changes the film's area by over 5%, as it does in this cell. The size of that bias wasn't calculated.", "warnings": ["This face's ending names its highest atoms, or an ionic crystal's highest cation, which needn't make up its whole outer plane."], "work_of_adhesion_J_per_m2": 1.19, "work_to_part_J_per_m2": 2.91, "work_to_part_before_sides_relax_J_per_m2": 3.71, "work_to_part_by_PET_MAD_J_per_m2": 3.02, "given_back_as_sides_relax_J_per_m2": {"film": 0.23, "ceramic": 0.56}, "contact_angle_degrees": 0, "metal_surface_energy_J_per_m2": 0.59, "ceramic_surface_energy_mean_of_both_faces_J_per_m2": 5.04, "first_layer_above_highest_ceramic_atom_angstrom": 1.81, "first_layer_to_nearest_ceramic_atom": {"Sn–Mo": {"least_angstrom": 2.85, "mean_angstrom": 3.29, "film_atoms": 10, "film_atoms_near_the_least": 4, "near_means_within_angstrom": 0.35}, "Sn–C": {"least_angstrom": 2.18, "mean_angstrom": 2.22, "film_atoms": 10, "film_atoms_near_the_least": 10, "near_means_within_angstrom": 0.35}}, "in_the_top_angstrom_of_a_cell_of_the_bare_face": "1 C", "area_angstrom2": 87.8, "film_principal_strains": [-0.0094, -0.0428], "angle_as_laid_between_film_shortest_in_plane_bond_and_face_shortest_repeat_degrees": 14.6, "k_mesh": [4, 2, 1], "crystals": ["MoC is indexed in P-6m2, with a = 2.906 Å, c = 2.815 Å, as DFT relaxed it. It started from the Materials Project's entry mp-2305, which PET-MAD relaxed first."], "structure_relaxed_by_PET_MAD": {"cell_angstrom": [[-5.812, 0.0, 0.0], [0.0, -15.1, 0.0], [0.0, 0.0, 28.906]], "elements": ["Mo", "Mo", "Mo", "Mo", "Mo", "Mo", "Mo", "Mo", "Mo", "Mo", "Mo", "Mo", "C", "C", "C", "C", "C", "C", "C", "C", "C", "C", "C", "C", "Mo", "Mo", "Mo", "Mo", "Mo", "Mo", "Mo", "Mo", "Mo", "Mo", "Mo", "Mo", "C", "C", "C", "C", "C", "C", "C", "C", "C", "C", "C", "C", "Mo", "Mo", "Mo", "Mo", "Mo", "Mo", "Mo", "Mo", "Mo", "Mo", "Mo", "Mo", "C", "C", "C", "C", "C", "C", "C", "C", "C", "C", "C", "C", "Sn", "Sn", "Sn", "Sn", "Sn", "Sn", "Sn", "Sn", "Sn", "Sn", "Sn", "Sn", "Sn", "Sn", "Sn", "Sn", "Sn", "Sn", "Sn", "Sn", "Sn", "Sn", "Sn", "Sn", "Sn", "Sn", "Sn", "Sn", "Sn", "Sn", "Sn", "Sn", "Sn", "Sn", "Sn", "Sn", "Sn", "Sn", "Sn", "Sn"], "positions_angstrom": [[-4.359, -12.583, 5.5], [-1.453, -12.583, 5.5], [-2.906, -10.066, 5.5], [-4.359, -7.55, 5.5], [-5.812, -10.066, 5.5], [-1.453, -7.55, 5.5], [-2.906, -5.033, 5.5], [-4.359, -2.516, 5.5], [-5.812, -5.033, 5.5], [-1.453, -2.516, 5.5], [-2.906, -15.1, 5.5], [-5.812, -15.1, 5.5], [-4.359, -10.905, 6.826], [-1.453, -10.905, 6.826], [-2.906, -8.389, 6.826], [-4.359, -5.872, 6.826], [-5.812, -8.389, 6.826], [-1.453, -5.872, 6.826], [-2.906, -3.356, 6.826], [-4.359, -0.839, 6.826], [-5.812, -3.356, 6.826], [-1.453, -0.839, 6.826], [-2.906, -13.422, 6.826], [-5.812, -13.422, 6.826], [-4.359, -12.583, 8.279], [-1.453, -12.583, 8.279], [-2.906, -10.067, 8.279], [-4.359, -7.55, 8.279], [0.0, -10.067, 8.279], [-1.453, -7.55, 8.279], [-2.906, -5.033, 8.279], [-4.359, -2.517, 8.279], [0.0, -5.033, 8.279], [-1.453, -2.517, 8.279], [-2.906, -0.0, 8.279], [0.0, 0.0, 8.279], [-4.358, -10.905, 9.66], [-1.452, -10.906, 9.655], [-2.9, -8.385, 9.672], [-4.357, -5.877, 9.658], [-0.004, -8.384, 9.671], [-1.452, -5.871, 9.669], [-2.905, -3.352, 9.668], [-4.358, -0.836, 9.659], [0.002, -3.352, 9.668], [-1.452, -0.841, 9.665], [-2.906, -13.422, 9.66], [0.002, -13.422, 9.66], [-4.357, -12.583, 11.127], [-1.45, -12.571, 11.117], [-2.892, -10.077, 11.115], [-4.357, -7.541, 11.13], [-5.822, -10.077, 11.114], [-1.451, -7.54, 11.153], [-2.904, -5.029, 11.146], [-4.357, -2.495, 11.128], [-5.81, -5.029, 11.145], [-1.452, -2.505, 11.136], [-2.916, 0.003, 11.121], [-5.798, 0.004, 11.122], [-4.358, -10.907, 12.37], [-1.451, -10.915, 12.351], [-2.91, -8.404, 12.396], [-4.357, -5.885, 12.363], [-5.802, -8.404, 12.397], [-1.451, -5.817, 12.382], [-2.905, -3.339, 12.398], [-4.357, -0.808, 12.364], [-5.808, -3.34, 12.397], [-1.452, -0.813, 12.381], [-2.9, -13.415, 12.383], [-5.809, -13.413, 12.383], [-7.256, -11.102, 14.535], [-7.26, -14.224, 13.914], [-7.269, -17.42, 14.04], [-7.261, -20.442, 14.544], [-7.266, -23.252, 14.083], [-4.354, -12.537, 14.02], [-4.347, -15.6, 14.553], [-4.361, -18.431, 14.087], [-4.354, -21.263, 14.548], [-4.36, -24.42, 13.908], [-4.343, -9.927, 17.183], [-4.33, -12.928, 17.547], [-4.334, -15.979, 17.568], [-4.328, -19.0, 17.482], [-4.337, -22.066, 17.558], [-7.248, -10.664, 17.59], [-7.236, -13.709, 17.246], [-7.239, -16.722, 17.492], [-7.233, -19.721, 17.553], [-7.242, -22.766, 17.55], [-7.235, -11.445, 20.472], [-7.235, -14.465, 20.472], [-7.235, -17.484, 20.472], [-7.235, -20.504, 20.472], [-7.235, -23.524, 20.472], [-4.329, -12.2, 20.472], [-4.329, -15.22, 20.472], [-4.329, -18.24, 20.472], [-4.329, -21.26, 20.472], [-4.329, -24.28, 20.472], [-4.329, -9.935, 23.406], [-4.329, -12.955, 23.406], [-4.329, -15.975, 23.406], [-4.329, -18.994, 23.406], [-4.329, -22.014, 23.406], [-7.235, -10.69, 23.406], [-7.235, -13.71, 23.406], [-7.235, -16.73, 23.406], [-7.235, -19.75, 23.406], [-7.235, -22.77, 23.406]]}, "structure_relaxed_by_DFT": {"cell_angstrom": [[-5.812, 0.0, 0.0], [0.0, -15.1, 0.0], [0.0, 0.0, 28.906]], "elements": ["Mo", "Mo", "Mo", "Mo", "Mo", "Mo", "Mo", "Mo", "Mo", "Mo", "Mo", "Mo", "C", "C", "C", "C", "C", "C", "C", "C", "C", "C", "C", "C", "Mo", "Mo", "Mo", "Mo", "Mo", "Mo", "Mo", "Mo", "Mo", "Mo", "Mo", "Mo", "C", "C", "C", "C", "C", "C", "C", "C", "C", "C", "C", "C", "Mo", "Mo", "Mo", "Mo", "Mo", "Mo", "Mo", "Mo", "Mo", "Mo", "Mo", "Mo", "C", "C", "C", "C", "C", "C", "C", "C", "C", "C", "C", "C", "Sn", "Sn", "Sn", "Sn", "Sn", "Sn", "Sn", "Sn", "Sn", "Sn", "Sn", "Sn", "Sn", "Sn", "Sn", "Sn", "Sn", "Sn", "Sn", "Sn", "Sn", "Sn", "Sn", "Sn", "Sn", "Sn", "Sn", "Sn", "Sn", "Sn", "Sn", "Sn", "Sn", "Sn", "Sn", "Sn", "Sn", "Sn", "Sn", "Sn"], "positions_angstrom": [[-4.359, -12.583, 5.5], [-1.453, -12.583, 5.5], [-2.906, -10.066, 5.5], [-4.359, -7.55, 5.5], [-5.812, -10.066, 5.5], [-1.453, -7.55, 5.5], [-2.906, -5.033, 5.5], [-4.359, -2.516, 5.5], [-5.812, -5.033, 5.5], [-1.453, -2.516, 5.5], [-2.906, -15.1, 5.5], [-5.812, -15.1, 5.5], [-4.359, -10.905, 6.826], [-1.453, -10.905, 6.826], [-2.906, -8.389, 6.826], [-4.359, -5.872, 6.826], [-5.812, -8.389, 6.826], [-1.453, -5.872, 6.826], [-2.906, -3.356, 6.826], [-4.359, -0.839, 6.826], [-5.812, -3.356, 6.826], [-1.453, -0.839, 6.826], [-2.906, -13.422, 6.826], [-5.812, -13.422, 6.826], [-4.359, -12.583, 8.279], [-1.453, -12.583, 8.279], [-2.906, -10.067, 8.279], [-4.359, -7.55, 8.279], [0.0, -10.067, 8.279], [-1.453, -7.55, 8.279], [-2.906, -5.033, 8.279], [-4.359, -2.517, 8.279], [0.0, -5.033, 8.279], [-1.453, -2.517, 8.279], [-2.906, 0.0, 8.279], [0.0, 0.0, 8.279], [-4.359, -10.906, 9.632], [-1.453, -10.905, 9.64], [-2.902, -8.384, 9.634], [-4.359, -5.877, 9.634], [-0.003, -8.384, 9.634], [-1.453, -5.875, 9.643], [-2.906, -3.354, 9.637], [-4.359, -0.837, 9.646], [0.0, -3.354, 9.637], [-1.453, -0.839, 9.632], [-2.908, -13.422, 9.631], [0.002, -13.422, 9.631], [-4.359, -12.581, 11.101], [-1.453, -12.574, 11.11], [-2.897, -10.072, 11.11], [-4.358, -7.543, 11.109], [-5.821, -10.072, 11.11], [-1.453, -7.544, 11.128], [-2.908, -5.033, 11.129], [-4.358, -2.503, 11.122], [-5.809, -5.033, 11.129], [-1.452, -2.509, 11.112], [-2.915, 0.002, 11.117], [-5.802, 0.002, 11.117], [-4.359, -10.903, 12.357], [-1.453, -10.916, 12.333], [-2.921, -8.403, 12.367], [-4.358, -5.895, 12.333], [-5.796, -8.403, 12.366], [-1.452, -5.83, 12.34], [-2.9, -3.368, 12.363], [-4.358, -0.815, 12.345], [-5.816, -3.368, 12.365], [-1.452, -0.82, 12.374], [-2.906, -13.416, 12.366], [-5.812, -13.416, 12.366], [-7.262, -11.135, 14.505], [-7.265, -14.226, 13.875], [-7.261, -17.438, 13.982], [-7.258, -20.394, 14.485], [-7.263, -23.227, 14.032], [-4.358, -12.539, 13.954], [-4.36, -15.569, 14.526], [-4.354, -18.411, 14.06], [-4.353, -21.266, 14.51], [-4.358, -24.395, 13.868], [-4.334, -9.98, 17.136], [-4.339, -12.982, 17.318], [-4.332, -16.049, 17.436], [-4.338, -19.055, 17.391], [-4.338, -22.105, 17.36], [-7.24, -10.634, 17.399], [-7.245, -13.681, 17.283], [-7.239, -16.698, 17.204], [-7.244, -19.688, 17.412], [-7.243, -22.724, 17.369], [-7.239, -11.438, 20.344], [-7.239, -14.458, 20.344], [-7.239, -17.478, 20.344], [-7.239, -20.498, 20.344], [-7.239, -23.518, 20.344], [-4.334, -12.193, 20.344], [-4.334, -15.213, 20.344], [-4.334, -18.233, 20.344], [-4.334, -21.253, 20.344], [-4.334, -24.273, 20.344], [-4.334, -9.928, 23.278], [-4.334, -12.948, 23.278], [-4.334, -15.968, 23.278], [-4.334, -18.988, 23.278], [-4.334, -22.008, 23.278], [-7.24, -10.683, 23.278], [-7.24, -13.703, 23.278], [-7.24, -16.723, 23.278], [-7.24, -19.743, 23.278], [-7.24, -22.763, 23.278]]}, "work_of_adhesion_is_capped": "The calculated work to part is larger than the metal's own work of cohesion, so the work of adhesion is the latter. The work to part is the interface's, and a margin of under about 0.1 J/m² doesn't settle which would break first.", "run_times": ["search of a film's placings with PET-MAD (112 atoms): 72 s on 16 vCPUs (AMD EPYC).", "r²SCAN+rVV10 relaxation of a slab, 5 runs (40 to 112 atoms): 64 to 571 s each on 16 vCPUs (AMD EPYC, Intel Xeon)."]}